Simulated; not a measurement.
{"formula": "W2Fe3Pt4", "space_group": "C2/m", "property": "Bader charges", "method": {"name": "r²SCAN, with Bader's analysis of the density", "program": "our DFT code", "known_error": "In our tests on over 100 crystals, our DFT code's and VASP's mean charges of an element differed by 0.01 e in the median, and by about 0.3 e at most, in perchlorates, where our DFT code's match a calculation with all the electrons."}, "notes": ["Sites are numbered by element in the order of the structure's list, and are given only where an element's atoms differ by 0.05 e or more.", "A Bader charge is not an oxidation state: in a salt it's usually smaller, and in an alloy it also counts how the atoms share the space.", "Our own script averages the atoms' charges, and gives any maximum of the density on a bond between two like atoms of a non-metal or metalloid to those atoms.", "Electrons between the atoms, as in an electride, count as an atom's unless the density has a maximum there.", "The values leave out spin–orbit coupling.", "The remaining notes are on the crystal's structure and ground state.", "r²SCAN puts the magnetic metals Cr, Fe and Co too low in energy beside many of their compounds, so one that has been made can seem unstable, most of all where that element is among its competing phases.", "r²SCAN can give a metal moments that are too large, or that the real one lacks, and can choose the wrong order."], "structure": {"cell": {"a": 8.717, "b": 3.874, "c": 8.08, "beta": 110.09}, "sites": [["W", "4i", 0.323, 0, 0.7643], ["Fe", "2a", 0, 0, 0], ["Fe", "4i", 0.3369, 0, 0.4466], ["Pt", "4i", 0.0093, 0, 0.3325], ["Pt", "4i", 0.3347, 0, 0.1107]], "relaxed_in": "r²SCAN", "starting_structure": "a calculated one from the Alexandria database"}, "values": {"mean_charges_e": {"W": 0.94, "Fe": 0.51, "Pt": -0.85}, "charges_of_unlike_sites_e": {"Fe1": 0.64, "Fe2": 0.44, "Pt1": -0.9, "Pt2": -0.8}, "mean_basin_volumes_Å3": {"W": 13.9, "Fe": 10.4, "Pt": 17.3}}, "ground_state": {"method": "r²SCAN", "program": "our DFT code", "energy_above_hull_meV_per_atom": 93, "magnetic_order": "ferrimagnetic"}, "run_times": {"this_property": ["Our DFT code, r²SCAN single point with Bader charges (9 atoms, 675 k-points, spin-polarised): 54 s on 16 vCPUs (AMD EPYC)."]}}